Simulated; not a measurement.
{"formula": "Ba2AlSiP", "space_group": "P2_1/m", "property": "band gap under pressure", "method": {"name": "r²SCAN+rVV10, from cells of slightly less and more volume with the shape and atoms relaxed, at 0 K", "program": "dft", "known_error": "In our tests of r²SCAN on nine mostly stiff crystals without moments, the gap's dE/d ln V was on average 1.0 eV from the measured one and its dE/dP 7 meV per GPa, though a soft crystal's error per GPa can be many times that."}, "caution": "Some of these results are doubtful; see the notes after them.", "structure": {"cell": {"a": 7.859, "b": 4.34, "c": 9.876, "beta": 107.37}, "sites": [["Ba", "2e", 0.1886, 0.25, 0.4067], ["Ba", "2e", 0.2297, 0.25, 0.9561], ["Al", "2e", 0.5164, 0.25, 0.7372], ["Si", "2e", 0.6547, 0.25, 0.2991], ["P", "2e", 0.8206, 0.25, 0.8242]], "relaxed_in": "r²SCAN+rVV10", "starting_structure": "a calculated one from the Alexandria database"}, "values": {"gap_slope_with_pressure_meV_per_GPa": 2.7, "gap_slope_with_log_volume_eV": -0.09, "least_direct_gap_slope_with_log_volume_eV": 1.89, "hydrostatic_bulk_modulus_GPa": 32.2}, "ground_state": {"method": "r²SCAN+rVV10", "program": "dft", "energy_above_hull_meV_per_atom": 80, "band_gap_eV": 0.36, "magnetic_order": "none"}, "notes_on_the_results": {"notes": ["With 1% less and more volume (steps of 0.01 in ln V), and the shape and atoms relaxed, the pressure changes by +0.33 and −0.31 GPa, which is a bulk modulus of 32.2 GPa. Each 1% of volume changes a by 0.49%, b by 0.21% and c by 0.30%, and the angles too.", "The r²SCAN+rVV10 gap changes by +1 meV when squeezed and by 0 meV when stretched, so dE/d ln V is −0.09 eV and dE/dP is 2.7 meV per GPa.", "The least direct gap changes by −19 meV when squeezed and by +19 meV when stretched, so its dE/d ln V is 1.89 eV and its dE/dP is −58.7 meV per GPa.", "A slope of under 1 eV in the volume is within the method's error, so even its sign is unsure.", "The remaining notes are on the crystal's structure and ground state.", "In r²SCAN+rVV10, a gap as narrow as this crystal's is often half the real one, or less."]}, "run_times": {"this_property": ["r²SCAN+rVV10 relaxation in a fixed cell, 9 runs (10 atoms, 120 k-points): from 8 s (1 step) to 24 s (4 steps) on 16 vCPUs (Intel Xeon), summing to 2.4 min.", "r²SCAN+rVV10 single point with band energies, 3 runs (10 atoms, 72 k-points, bands at 59 k-points): 5 to 13 s each on 16 vCPUs, summing to 30 s.", "Together these used 47 vCPU-minutes."]}}